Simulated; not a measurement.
{"formula": "TaFe2Rh", "space_group": "P4/mmm", "property": "magnetocrystalline anisotropy and orbital moments", "method": {"name": "r²SCAN with spin–orbit coupling, in the projected form, by second variation, summed by tetrahedra, without the spins' canting", "program": "dft", "known_error": "On 20 ferromagnetic metals in our tests, given their measured structures and orders, it had the measured easy direction for 16 and the anisotropy constant within a factor of two for 10, but another order can reverse its sign. r²SCAN has no unique form for spins that can tilt. On 60 random magnets with small cells, in the DFT code but with smearing, older PAW data and coarser k-meshes, the spin–orbit part in its multicollinear form, which we trust less, differed from the projected form's by a median of 21%, and had the other sign for 6."}, "notes": ["The anisotropy field is 2K/M, the magnetic hardness is √(K/μ₀M²), and the bound on the energy product is for a coercivity as large as that field.", "With so heavy an element, second variation can be a third off a self-consistent result.", "The anisotropy is for 0 K, and includes the dipolar energy. We haven't tested the orbital moments against measurements.", "The remaining notes are on the crystal's structure and ground state.", "r²SCAN puts the magnetic metals Cr, Fe and Co too low in energy beside many of their compounds, so one that has been made can seem unstable, most of all where that element is among its competing phases.", "r²SCAN can give a metal moments that are too large, or that the real one lacks, and can choose the wrong order."], "values": {"anisotropy_constant_MJ_per_m3": 3.98, "anisotropy_energy_meV_per_magnetic_atom": 0.67, "easy_axis": "c", "direction_is_clear_of_the_k_point_error": true, "anisotropy_field_T": 12, "magnetic_hardness_parameter": 2.72, "bound_on_the_energy_product_kJ_per_m3": 134, "spin_magnetisation_T": 0.82, "orbital_moments_μB": {"spins along c": {"Ta": -0.041, "Fe": 0.065, "Rh": 0.007}, "spins along a": {"Ta": -0.039, "Fe": 0.064, "Rh": 0.015}}}, "structure": {"cell": {"a": 3.746, "c": 3.873}, "sites": [["Ta", "1a", 0, 0, 0], ["Fe", "2e", 0, 0.5, 0.5], ["Rh", "1c", 0.5, 0.5, 0]], "relaxed_in": "r²SCAN", "starting_structure": "a calculated one from the Alexandria database"}, "ground_state": {"method": "r²SCAN", "program": "dft", "energy_above_hull_meV_per_atom": 107, "magnetic_order": "ferrimagnetic"}, "notes_on_the_results": {"notes": ["Spin–orbit coupling is added to the collinear state by second variation. In r²SCAN the spin moments within atomic spheres are Ta −0.52, Fe 2.38, Rh 0.10 μB. The magnetic atoms are taken to be those of Fe.", "The easy axis is c. Spins at right angles to it, along a, cost 0.67 meV per magnetic atom more, so K = 3.98 MJ/m³, to within about 0.11 from the k-points and how they are summed.", "In meV per magnetic atom, the energy along a less that along c is made of +0.72 from spin–orbit coupling in second variation with smearing, +0.01 from removing the smearing and −0.05 from the dipolar fields between the atoms (without a sample's shape). Half the change in each element's spin–orbit energy is Ta +0.38, Fe +0.05, Rh +0.24. That splits what two elements cause together equally between them, and would add up to the first part if second order were exact.", "Orbital moments are means over a site's atoms, projected on orthogonalised (Löwdin) atomic orbitals, in second variation, and positive where parallel to the atom's spin.", "The dipolar part is summed over the spin density of the run without spin–orbit coupling. It leaves out each atom's field on itself, taking an atom to be all the points that lie nearest to it.", "In its projected form, r²SCAN sees the spin density only along the direction that is being tested, so a tilt of the spins away from that direction has no exchange field. Symmetry lets the spins cant when they lie along some of these directions. The projected form leaves out the energy of that canting, which can exceed the whole anisotropy, and reverse its sign.", "The finest k-mesh has 18,522 points. The directions' energies are summed on it by tetrahedra, which have no smearing but converge more slowly with the k-mesh. The density, the spin and orbital moments and the elements' shares have a Gaussian smearing of 0.1 eV. The PAW data and the cutoff, of 561 eV, are the defaults of the DFT code."]}, "run_times": {"this_property": ["r²SCAN single point (4 atoms, 686 k-points, spin-polarised): 19 s on 4 vCPUs (Intel Xeon).", "NumPy and SciPy, dipolar sum over the spin density: 2 s on 4 vCPUs (Intel Xeon).", "r²SCAN single point with force-theorem magnetic anisotropy, continued from the converged state, 2 runs (4 atoms, 686 k-points, spin-polarised): 3.1 min (5,488-point k-mesh for the non-self-consistent bands) and 6.6 min (18,522-point k-mesh for the non-self-consistent bands) on 4 vCPUs (Intel Xeon).", "Together these used 40 vCPU-minutes."]}}